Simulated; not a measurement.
{"formula": "NiZn", "space_group": "P4/mmm", "property": "surface energy and work function", "of": {"face": "(1 0 0)", "terminations": ["Ni, with Zn at 1.35 Å beneath it as cut", "Zn, with Ni at 1.34 Å beneath it as cut"]}, "method": {"name": "r²SCAN on a slab", "program": "dft", "known_error": "In our r²SCAN tests, work functions were 0.2 eV too low on average and up to 0.7 (37 faces of 16 crystals), and five elements' mean surface energies within 21% of measurement; compounds' are untested."}, "notes": ["The slab has no spin, so any moment that Ni would take up at the face is left out.", "The surface stress is rough: in our test on one face of a metal, it went from 0.8 to 1.9 N/m with the mesh and the thickness.", "The cut breaks 46.6 Ni–Zn (2.48 Å), 11.6 Ni–Ni (2.69 Å) and 11.6 Zn–Zn (2.69 Å) bonds per nm², for the two new faces together.", "The slab's two sides differ, so its energy and stress are their means, and any pair of numbers is in the order of the terminations.", "The slab is bare and stoichiometric. A learned potential (PET-OMat) chose its cut and starting positions, from which r²SCAN relaxed it, with its middle held. A reconstruction may have been missed, and no other thickness was tried."], "caution": "The crystal's structure or ground state is in some doubt; see the notes after the results.", "structure": {"cell": {"a": 2.692, "c": 3.192}, "sites": [["Ni", "1a", 0, 0, 0], ["Zn", "1d", 0.5, 0.5, 0.5]], "relaxed_in": "r²SCAN", "starting_structure": "a measured one from the Crystallography Open Database", "slab": {"atoms": 12, "thickness_A": 16.1, "surface_cell": {"a": 2.69, "b": 3.19, "gamma": 90.0}}}, "values": {"mean_surface_energy_J_per_m2": 2.12, "work_function_eV": [4.3, 3.53], "mean_tensile_surface_stress_averaged_over_directions_N_per_m": 1.0, "outer_atoms_move_out_from_slab_middle_A": [{"Ni": -0.15}, {"Zn": -0.07}]}, "ground_state": {"method": "r²SCAN", "program": "dft", "energy_above_hull_meV_per_atom": 0, "magnetic_order": "none"}, "notes_on_the_results": {"notes": ["Another cut of this face gives 2.03 J/m².", "The remaining notes are on the crystal's structure and ground state.", "Its volume ends 5% smaller than in the measured structure from which it began, which is beyond the usual error."]}, "run_times": {"this_property": ["The learned potential PET-OMat, first guess at the structure, which DFT may not use (2 atoms): 7 s on 4 vCPUs (AMD EPYC).", "The learned potential PET-OMat, screening and relaxations of candidate slabs, 3 runs (at most 112 atoms): from 17 s (1 face) to 73 s (12 faces) on 16 vCPUs (AMD EPYC), summing to 1.9 min.", "r²SCAN relaxation in a fixed cell, 5 runs (cell with vacuum): from 10 s (10 atoms, 196 k-points, 4 steps) to 26 s (24 atoms, 84 k-points, 4 steps) on 16 vCPUs (AMD EPYC), summing to 98 s.", "r²SCAN single point, 4 runs (cell with vacuum): from 18 s (12 atoms, 357 k-points) to 44 s (16 atoms, 273 k-points) on 16 vCPUs (AMD EPYC), summing to 1.9 min.", "r²SCAN single point, 6 runs: from 10 s (2 atoms, 21×21×21 k-mesh) to 37 s (10 atoms, 441 k-points, cell with vacuum) on 4 vCPUs (AMD EPYC), summing to 2.2 min.", "Together these used 96 vCPU-minutes.", "These runs were for 5 cuts of its faces together."]}}